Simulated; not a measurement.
{"formula": "SnS2", "space_group": "R-3m", "property": "electric field gradients and quadrupole couplings", "method": {"name": "r²SCAN+rVV10", "program": "dft", "known_error": "In our tests on 74 crystals, 83 quadrupole couplings of various elements lay typically 10% from the measured ones, and within 25% four times in five, though small ones can be far off."}, "notes": ["The gradients are for atoms at rest. Vzz is the tensor's principal value of largest size. A coupling is the size of eQVzz/h, for the isotope's tabulated quadrupole moment Q (Stone, IAEA, INDC(NDS)-0833, 2021).", "Spin–orbit coupling is left out, which can move the gradients at and beside Sn. In our tests it moved some heavy elements' by next to nothing, and Bi's in Bi₂Se₃ by over half.", "The remaining notes are on the crystal's structure and ground state.", "A crystal with this formula and space group has been made, but this one began from another, predicted structure, and needn't have the same arrangement of atoms.", "The gap in r²SCAN+rVV10 is typically 20 to 30% too narrow, by our tests."], "values": {"sites": {"Sn": {"Vzz_1e21_V_per_m2": 1.07, "asymmetry": 0.0}, "S": {"Vzz_1e21_V_per_m2": -5.21, "asymmetry": 0.0, "Vzz_axis": "along c", "isotope": "33S", "quadrupole_coupling_size_MHz": 8.74, "highest_NQR_line_MHz": 4.37}}}, "structure": {"cell": {"a": 3.661, "c": 18.062}, "sites": [["Sn", "3a", 0, 0, 0], ["S", "6c", 0, 0, 0.2524]], "relaxed_in": "r²SCAN+rVV10", "starting_structure": "a calculated one from the Open Quantum Materials Database"}, "ground_state": {"method": "r²SCAN+rVV10", "program": "dft", "energy_above_hull_meV_per_atom": 0, "magnetic_order": "none"}, "notes_on_the_results": {"notes": ["By Löwdin's projections, S's p orbital along the axis of Vzz holds 1.64 electrons, and the two across it 1.46 each on average. These counts move charge from anions to cations, so they compare only between sites with like neighbours, and to about 0.03 electron. In our tests an imbalance of under 0.2 electron followed the gradient poorly."]}, "run_times": {"this_property": ["r²SCAN+rVV10 single point with electric field gradients (3 atoms, 500 k-points): 5 s on 4 vCPUs (AMD EPYC).", "r²SCAN+rVV10 single point (3 atoms, 500 k-points): 5 s on 4 vCPUs (AMD EPYC).", "Together these used 40 vCPU-seconds."]}}